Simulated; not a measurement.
{"formula": "NdCrO4", "space_group": "I4_1/amd", "property": "electric field gradients and quadrupole couplings", "method": {"name": "r²SCAN+U (U = 1 eV on Cr)", "program": "our DFT code", "known_error": "In our tests on 74 crystals, none a known magnet or with a U, 83 quadrupole couplings lay typically 10% from the measured ones, but small ones can be far off, and in four salts with nearly degenerate d orbitals Fe's Mössbauer splittings were mostly 1.6 to 3 times too large."}, "notes": ["The gradients are for atoms at rest. Vzz is the tensor's principal value of largest size. A coupling is the size of eQVzz/h, for the isotope's tabulated quadrupole moment Q (Stone, IAEA, INDC(NDS)-0833, 2021).", "The gradients are those of the magnetic state, whose order, uneven filling of the orbitals or slight distortion can give a site a gradient or an asymmetry that the structure's symmetry forbids. Where it makes a site's atoms differ, the largest is given. An NQR line leaves out the hyperfine field of that order, which would split it.", "Any hyperfine field from the 4f moments of Nd is left out.", "The remaining notes are on the crystal's structure and ground state.", "Nd is calculated as trivalent, with its 4f electrons held in the core, so their moment and levels are left out. Its PAW file is pslibrary's, regenerated with an added f projector that was set by agreement with VASP.", "r²SCAN+U can choose the wrong magnetic order, or give one to a crystal that really has none."], "caution": "The crystal's structure or ground state is in some doubt; see the notes after the results.", "values": {"sites": {"Nd": {"Vzz_1e21_V_per_m2": null}, "Cr": {"Vzz_1e21_V_per_m2": 6.19, "asymmetry": 0.0, "isotope": "53Cr", "quadrupole_coupling_size_MHz": 22.5, "highest_NQR_line_MHz": 11.2}, "O": {"Vzz_1e21_V_per_m2": -5.15, "asymmetry": 0.7, "Vzz_axis": "at right angles to c", "isotope": "17O", "quadrupole_coupling_size_MHz": 3.19, "highest_NQR_line_MHz": 0.886}}}, "structure": {"origin_choice": 2, "cell": {"a": 7.327, "c": 6.408}, "sites": [["Nd", "4a", 0, 0.75, 0.125], ["Cr", "4b", 0, 0.25, 0.375], ["O", "16h", 0, 0.073, 0.2041]], "relaxed_in": "r²SCAN+U (U = 1 eV on Cr)", "starting_structure": "a measured one from the Crystallography Open Database"}, "ground_state": {"method": "r²SCAN+U", "program": "our DFT code", "energy_above_hull_meV_per_atom": 0, "magnetic_order_without_4f_moments": "antiferromagnetic"}, "notes_on_the_results": {"notes": ["In 10²¹ V/m², Vzz comes out as +1.58 (asymmetry 0.00) at Nd. That isn't given as a value, since the 4f electrons are frozen as a round shell, which leaves out their own gradient.", "By Löwdin's projections, O's p orbital along the axis of Vzz holds 1.74 electrons, and the two across it 1.56 each on average. These counts move charge from anions to cations, so they compare only between sites with like neighbours, and to about 0.03 electron. In our tests an imbalance of under 0.2 electron followed the gradient poorly.", "The remaining notes are on the crystal's structure and ground state.", "The electrons with a U may settle in several states, and this is the lowest that a search found in this cell.", "In our tests on oxides of tetravalent or pentavalent Cr, so narrow a gap in r²SCAN with a U was typically a quarter of HSE06's. So it may be several times too narrow, though the only one that we could set against measurement was too wide."]}, "run_times": {"this_property": ["Our DFT code, r²SCAN+U single point with electric field gradients (12 atoms, 6×6×6 k-mesh, spin-polarised): 38 s on 4 vCPUs (AMD EPYC).", "Our DFT code, r²SCAN+U single point (12 atoms, 6×6×6 k-mesh, spin-polarised): 56 s on 4 vCPUs (AMD EPYC).", "Together these used 6.3 vCPU-minutes."]}}